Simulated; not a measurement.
{"formula": "CsCN3O6", "space_group": "P2_1/c", "property": "surface energy and band edges", "of": {"face": "(0 0 1)", "termination": "O (out of NO), with N (out of NO) at 1.09 Å, O at 1.26 Å, NO at 1.41 Å, O at 1.60 Å, CsC at 1.76 Å, O at 2.37 Å, N at 2.69 Å, 2 O at 2.87 Å, N at 3.05 Å, O at 3.38 Å, CsC at 3.99 Å, O at 4.14 Å, NO at 4.34 Å, O at 4.49 Å, NO at 4.68 Å, NO at 5.77 Å and O at 5.97 Å beneath it as cut"}, "method": {"name": "r²SCAN on a slab, with HSE06 for the band edges that are marked so", "program": "dft", "known_error": "In our tests on ten faces, ionisation energies were on average 0.4 eV off in HSE06 and 0.8 in r²SCAN, and up to 1.1 and 1.7 too low (MgO), and seven faces' affinities 0.3 and 0.4 eV off on average, and up to 0.9 and 1.2; the surface energy is untested."}, "notes": ["The band edges are the crystal's own, and leave out the face's states in the gap.", "The cut isn't flat, but goes round some atoms.", "The cut breaks 17.5 Cs–O (3.18 to 3.50 Å) bonds per nm², for the two new faces together.", "The slab is bare and stoichiometric. A learned potential (PET-OMat) chose its cut and starting positions, from which r²SCAN relaxed it, with its middle held. A reconstruction may have been missed.", "The remaining notes are on the crystal's structure and ground state.", "The gap in r²SCAN is typically 20 to 30% too narrow, by our tests."], "caution": "Some of these results are doubtful; see the notes after them.", "structure": {"cell": {"a": 8.147, "b": 8.396, "c": 11.494, "beta": 124.97}, "sites": [["Cs", "4e", 0.1216, 0.1204, 0.3842], ["C", "4e", 0.4, 0.6006, 0.6213], ["N", "4e", 0.2766, 0.5173, 0.6522], ["N", "4e", 0.3178, 0.7207, 0.519], ["N", "4e", 0.4021, 0.0487, 0.8107], ["O", "4e", 0.1332, 0.7394, 0.4463], ["O", "4e", 0.1526, 0.5926, 0.6586], ["O", "4e", 0.301, 0.1275, 0.1714], ["O", "4e", 0.3101, 0.0731, 0.865], ["O", "4e", 0.3242, 0.5204, 0.1951], ["O", "4e", 0.4289, 0.6958, 1.0034]], "relaxed_in": "r²SCAN", "starting_structure": "a measured one from the Crystallography Open Database", "slab": {"atoms": 132, "thickness_A": 28.3, "surface_cell": {"a": 8.15, "b": 8.4, "gamma": 90.0}}}, "values": {"surface_energy_J_per_m2": 0.15, "ionisation_energy_eV": 7.03, "electron_affinity_eV": 4.47, "ionisation_energy_hse06_eV": 7.65, "electron_affinity_hse06_eV": 4.03, "gap_at_face_eV": 2.34, "filled_surface_states_above_valence_top_eV": 0.22, "tensile_surface_stress_averaged_over_directions_N_per_m": 0.0, "outer_atoms_move_out_from_slab_middle_A": {"O": -0.13}}, "ground_state": {"method": "r²SCAN", "program": "dft", "energy_above_hull_meV_per_atom": 473, "magnetic_order": "none"}, "notes_on_the_results": {"notes": ["Another cut of this face, which the learned potential puts about as low or lower, wasn't calculated to the end or failed a check."]}, "run_times": {"this_property": ["The learned potential PET-OMat, first guess at the structure, which DFT may not use (44 atoms): 17 s on 4 vCPUs (AMD EPYC).", "The learned potential PET-OMat, screening and relaxations of candidate slabs, 4 runs: from 3.0 min (at most 128 atoms, 1 face) to 13 min (at most 200 atoms, 6 faces) on 16 vCPUs (Intel Xeon), summing to 31 min.", "r²SCAN relaxation in a fixed cell, 6 runs (4 k-points, cell with vacuum): from 30 s (88 atoms, 6 steps) to 81 s (132 atoms, 7 steps) on 16 vCPUs (AMD EPYC), summing to 6.0 min.", "r²SCAN single point, 10 runs: from 8 s (44 atoms, 3×3×3 k-mesh) to 51 s (132 atoms, 9 k-points, cell with vacuum) on 16 vCPUs (AMD EPYC), summing to 4.4 min.", "r²SCAN single point with band energies, 3 runs: from 14 s (44 atoms, 3×3×3 k-mesh, bands at 1 k-point) to 2.6 min (132 atoms, 9 k-points, bands at 20 k-points, cell with vacuum) on 16 vCPUs, summing to 4.8 min.", "r²SCAN single point with band energies (44 atoms, 12 k-points, bands at 1 k-point): 15 s on 4 vCPUs (AMD EPYC).", "HSE06 single point with band energies (44 atoms, 3×3×3 k-mesh, bands at 3 k-points): 35 s on 32 vCPUs (AMD EPYC).", "HSE06 single point (88 atoms, 4 k-points, cell with vacuum): 85 s on 16 vCPUs (AMD EPYC).", "Together these used 13 vCPU-hours.", "These runs were for 4 cuts of its faces together."]}}